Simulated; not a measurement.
{"material": "HfW₂ on 6H-SiC(0001)", "family": "contacts to silicon carbide", "design": {"semiconductor": "6H-SiC", "face": "(0001)", "contact": "HfW2"}, "name": "HfW₂ on 6H-SiC(0001)", "semiconductor": "6H-SiC", "semiconductor_face": "(0001)", "contact": "HfW2", "contact_structure": "relaxed from COD 1538989", "contact_space_group": "Fd-3m", "spin": "none, so any magnetic order is left out", "terminating_element": null, "segregated_element": null, "method": "Periodic cells of alternating semiconductor and contact, each with two interfaces and its own orientation of the contact, which takes the strain. The learned potential PET-MAD chose each cell's endings and arrangement. Our DFT code then relaxed all but the semiconductor's middle in r²SCAN (PAW, 480 eV). A barrier joins r²SCAN's Fermi level to the bulk's HSE06 band edges through the electrostatic potential in that middle, with spin–orbit coupling in the valence edge. It is the named face's, and the interface energy is the mean of that face's and the opposite one's. The interface energy is against the bulk semiconductor and the strained contact, whose strain energy is the learned potential's, at the chemical potentials given, which are in the middle of any range that is left free, and against the pure element for any added atoms. That with no reservoir has each cell at the potentials that favour it least, of those that the two crystals allow. A relaxation has settled once its forces are under 0.12 eV/Å and the next step promises under 0.03 eV, or once they are under 0.35 eV/Å and two steps have gained under 0.03 eV.", "check_against_measurements": {"summary": "This method failed its comparison with measurements on such contacts. Against 8 published barriers of cleanly laid or reacted contacts on bare 6H-SiC, it was 0.39 eV off (root mean square), and 0.18 eV too high on average. Seven more, on oxygen-covered 3C-SiC, were 0.71 eV too low. Over all 15, the difference between two contacts was 0.51 eV off, which is worse than the 0.41 eV of predicting none, and had the right sign in only 12 of 23 pairs that differ by 0.2 eV or more. Most compounds, and interface energies, are unchecked. The calculated gaps are 0.11 to 0.14 eV under the measured ones in Hara's thesis (Kyoto University). So these values are this method's, and aren't known to be a real contact's.", "properties": {}}, "notes": ["with one cell, the barrier is that of the arrangement found, and another search could give a different one", "on this polar face the barrier is rough, as the potential's slope in the semiconductor's middle is followed in a straight line to the face", "every interface is clean and at 0 K; the search lets the outer 3 to 4 Å of each crystal mix, which for a reactive metal can take up most or all of the contact, as that may be only 11 Å thick", "the search is short and can miss the lowest arrangement, and the barriers have no image lowering or band bending", "the k-mesh is shifted to leave out the zone's centre, so states at a band's very edge aren't sampled; a negative barrier means that the Fermi level lies in the band, and its size is rough", "VASP supplied the band edges' small steps from the k-mesh to the true extrema, and the spin–orbit shift", "the search could add or remove outer atoms, so the element that meets the contact needn't be the one that usually ends this face"], "electron_barrier_eV": 0.87, "hole_barrier_eV": 2.04, "hse06_band_gap_eV": 2.91, "interface_energy_J_per_m2": 0.63, "interface_energy_with_no_reservoir_J_per_m2": 0.94, "values_are": "means over the cells", "cells_without_a_result": 0, "barrier_standard_error_eV": 0.27, "barrier_standard_error_is": "from the 0.27 eV by which such a contact's cells usually scatter", "chemical_potentials_against_the_elements_eV": {"Si": -0.36, "C": -0.36, "Hf": -0.25, "W": -0.12}, "cells": [{"contact_face": "(111)", "contact_strains_percent": [-0.7, -0.7], "area_angstrom2": 24.6, "formula": "C24Hf7Si26W12", "electron_barrier_eV": 0.87, "hole_barrier_eV": 2.04, "interface_energy_J_per_m2": 0.63, "rough_electron_barrier_at_the_opposite_face_eV": 1.32, "k_mesh": [6, 6, 1], "largest_force_eV_per_angstrom": 0.063, "relaxation_settled": true, "thickest_mixed_layer_angstrom": 0.0, "contact_atoms": 19, "contact_atoms_over_3.6_angstrom_from_the_semiconductors": 12, "structure_from_the_learned_potential": {"lattice_angstrom": [[0.0, 5.329, 0.0], [-4.615, -2.664, 0.0], [-1.538, 0.884, 35.288]], "species": ["W", "W", "W", "Hf", "Si", "Si", "C", "C", "C", "Si", "Si", "Si", "C", "C", "C", "Si", "Si", "Si", "C", "C", "C", "Si", "Si", "Si", "C", "C", "C", "Si", "Si", "Si", "C", "C", "C", "Si", "Si", "Si", "C", "C", "C", "Si", "Si", "Si", "C", "C", "C", "Si", "Si", "Si", "C", "C", "C", "Si", "Si", "Si", "Hf", "W", "Hf", "W", "W", "W", "Hf", "W", "Hf", "W", "W", "W", "Hf", "W", "Hf"], "cartesian_positions_angstrom": [[-2.316, 3.1, -11.72], [-2.313, 0.457, -11.72], [-4.604, 1.778, -11.716], [-0.002, 1.778, -10.173], [-1.545, -0.887, -9.714], [-3.075, 1.778, -9.712], [0.001, 1.776, -7.898], [-3.078, 1.776, -7.838], [-1.539, -0.89, -7.836], [-1.51, 2.646, -7.239], [-3.105, -0.016, -7.24], [-0.002, 0.033, -7.24], [-3.079, -0.0, -5.346], [-0.002, 0.0, -5.347], [-1.54, 2.663, -5.346], [-0.001, 1.776, -4.716], [-1.54, 4.44, -4.718], [-3.079, 1.776, -4.718], [0.0, 1.776, -2.831], [-1.538, 4.441, -2.831], [-3.077, 1.776, -2.831], [-1.538, 0.888, -2.204], [-3.077, -1.776, -2.204], [0.0, 3.553, -2.204], [-1.538, 0.888, -0.317], [-3.077, -1.776, -0.317], [0.0, 3.553, -0.317], [-3.077, 0.0, 0.314], [0.0, 0.0, 0.314], [-1.538, 2.664, 0.314], [-3.077, 0.0, 2.206], [0.0, 0.0, 2.206], [-1.538, 2.664, 2.206], [-1.538, 0.888, 2.831], [-3.077, -1.776, 2.831], [0.0, 3.553, 2.831], [-1.539, 0.887, 4.725], [-3.077, -1.774, 4.725], [0.002, 3.553, 4.725], [-0.004, 1.776, 5.344], [-1.535, 4.438, 5.344], [-3.074, 1.781, 5.343], [-0.009, 1.776, 7.244], [-1.532, 4.437, 7.245], [-3.075, 1.785, 7.244], [-3.077, 0.001, 7.83], [-4.614, 2.667, 7.862], [-1.539, 2.667, 7.892], [-3.078, 0.001, 9.704], [-4.617, 2.666, 9.772], [-1.541, 2.665, 9.823], [-3.118, 1.724, 10.385], [-4.55, -0.896, 10.385], [-1.566, -0.826, 10.386], [-1.536, 2.665, 12.315], [-4.614, 2.665, 12.337], [-3.075, 0.0, 13.038], [-3.085, 2.667, 14.737], [-0.761, 1.317, 14.735], [-0.755, 4.006, 14.736], [-3.074, -0.001, 16.377], [-1.536, 2.662, 16.954], [-4.612, 2.662, 17.476], [-4.613, -0.002, 19.143], [-2.304, 1.33, 19.145], [-2.304, 3.993, 19.145], [-4.613, 2.662, 20.795], [-3.076, -0.003, 21.325], [-1.537, 2.659, 21.876]]}, "structure_relaxed_in_r2scan": {"lattice_angstrom": [[0.0, 5.329, 0.0], [-4.615, -2.664, 0.0], [-1.533, 0.892, 35.261]], "species": ["W", "W", "W", "Hf", "Si", "Si", "C", "C", "C", "Si", "Si", "Si", "C", "C", "C", "Si", "Si", "Si", "C", "C", "C", "Si", "Si", "Si", "C", "C", "C", "Si", "Si", "Si", "C", "C", "C", "Si", "Si", "Si", "C", "C", "C", "Si", "Si", "Si", "C", "C", "C", "Si", "Si", "Si", "C", "C", "C", "Si", "Si", "Si", "Hf", "W", "Hf", "W", "W", "W", "Hf", "W", "Hf", "W", "W", "W", "Hf", "W", "Hf"], "cartesian_positions_angstrom": [[-2.313, 3.102, -11.71], [-2.309, 0.452, -11.695], [-4.606, 1.774, -11.7], [0.005, 1.783, -10.205], [-1.539, -0.899, -9.698], [-3.074, 1.787, -9.697], [0.001, 1.777, -7.902], [-3.076, 1.776, -7.838], [-1.538, -0.89, -7.839], [-1.512, 2.649, -7.242], [-3.102, -0.015, -7.244], [0.001, 0.03, -7.244], [-3.077, -0.0, -5.344], [-0.0, 0.001, -5.344], [-1.537, 2.663, -5.343], [0.0, 1.776, -4.719], [-1.538, 4.44, -4.722], [-3.077, 1.776, -4.722], [0.0, 1.776, -2.831], [-1.538, 4.441, -2.831], [-3.077, 1.776, -2.831], [-1.538, 0.888, -2.204], [-3.077, -1.776, -2.204], [0.0, 3.553, -2.204], [-1.538, 0.888, -0.317], [-3.077, -1.776, -0.317], [0.0, 3.553, -0.317], [-3.077, 0.0, 0.314], [0.0, 0.0, 0.314], [-1.538, 2.664, 0.314], [-3.077, 0.0, 2.206], [0.0, 0.0, 2.206], [-1.538, 2.664, 2.206], [-1.538, 0.888, 2.831], [-3.077, -1.776, 2.831], [0.0, 3.553, 2.831], [-1.54, 0.886, 4.72], [-3.078, -1.774, 4.72], [0.003, 3.553, 4.72], [-0.006, 1.777, 5.345], [-1.535, 4.435, 5.345], [-3.073, 1.782, 5.346], [-0.009, 1.777, 7.235], [-1.534, 4.433, 7.236], [-3.071, 1.785, 7.236], [-3.077, 0.0, 7.834], [-4.615, 2.665, 7.853], [-1.538, 2.665, 7.906], [-3.077, -0.0, 9.692], [-4.615, 2.665, 9.743], [-1.539, 2.664, 9.831], [-3.131, 1.719, 10.408], [-4.539, -0.906, 10.408], [-1.562, -0.813, 10.409], [-1.54, 2.663, 12.334], [-4.615, 2.665, 12.405], [-3.075, 0.001, 13.162], [-3.085, 2.665, 14.763], [-0.763, 1.325, 14.762], [-0.761, 4.006, 14.76], [-3.074, 0.0, 16.394], [-1.536, 2.666, 16.966], [-4.612, 2.666, 17.506], [-4.611, 0.002, 19.155], [-2.303, 1.336, 19.156], [-2.302, 3.998, 19.155], [-4.611, 2.665, 20.829], [-3.071, 0.004, 21.357], [-1.53, 2.67, 21.912]]}}], "notes_on_the_results": {"notes": ["the search could add or remove atoms at the chemical potentials given, as if from a reservoir, and the interface energy includes what that gained; had the two crystals been their only source, with pure elements left over, the same cells would give 0.94 J/m², or less if those elements reacted in turn"]}, "run_times": ["structure search with the learned potential PET-MAD (69 atoms): 441 s on 16 vCPUs (AMD EPYC).", "r²SCAN relaxation in our DFT code (69 atoms): 123 s on 16 vCPUs (AMD EPYC).", "r²SCAN single point in our DFT code (69 atoms): 147 s on 16 vCPUs (Intel Xeon)."]}